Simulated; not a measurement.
{"formula": "Ba2Zn2As2O", "space_group": "P6_3/mmc", "property": "pair of antisites", "of": {"defect": "As and Zn on each other's sites", "charge": 0}, "method": {"name": "r²SCAN supercell, relaxed in a fixed cell", "program": "dft", "known_error": "It wasn't checked against measurement; in our tests larger cells changed it by up to 0.52 eV, and may change it by more where the two atoms aren't neighbours or leave their sites."}, "notes": ["Two nearby atoms of unlike elements, from among As, Ba and Zn, were exchanged in a supercell of 98 atoms that repeats every 11.6 Å, and all atoms were relaxed in the fixed cell.", "Only the neutral defect was calculated, though in a crystal with a gap a charged one may cost less.", "An element's sites are numbered in the order in which the structure lists them.", "The remaining notes are on the crystal's structure and ground state.", "The gap of an oxide of Zn, Cd, In or tetravalent Sn in r²SCAN is often half the real one."], "values": {"energy_to_exchange_two_nearby_atoms_eV": 3.18}, "structure": {"cell": {"a": 4.395, "c": 19.473}, "sites": [["Ba", "2a", 0, 0, 0], ["Ba", "2b", 0, 0, 0.25], ["Zn", "4f", "1/3", "2/3", 0.1437], ["As", "4f", "1/3", "2/3", 0.6113], ["O", "2c", "1/3", "2/3", 0.25]], "relaxed_in": "r²SCAN", "starting_structure": "a calculated one from the Open Quantum Materials Database"}, "ground_state": {"method": "r²SCAN", "program": "dft", "energy_above_hull_meV_per_atom": 0, "magnetic_order": "none"}, "notes_on_the_results": {"notes": ["The cheapest pair is As–Zn (2.61 Å), whose exchange takes 3.18 eV.", "The mean distance to the atoms that were nearest to each site goes from 2.61 to 2.51 Å with Zn on As's site (2 Zn and 1 As) and from 2.07 to 3.20 Å with As on Zn's site (1 O). The distances that shorten by 0.4 Å or more, to under 3.6 Å, are 2 As–Ba from 3.78 to 3.37 Å. One As atom moves by 0.7 Å.", "The crystal's gap in r²SCAN is 0.86 eV, and the swap leaves no level deep in it, and no free electrons or holes.", "A learned potential (PET-OMat) gave DFT its first guesses. It also pushed the atoms around this pair to look for other minima, and the lowest that it reached in that way led DFT to a higher form. Also relaxed: Ba2–Zn (3.27 Å), 0.23 eV higher; Ba1–Zn (5.80 Å) from its first guess, 0.35 eV higher; Ba1–Zn (5.80 Å) from a pushed guess, 0.43 eV higher; As–Zn (2.61 Å) from a pushed guess, 0.46 eV higher; Ba1–Zn (3.78 Å), 0.65 eV higher. Further pairs were relaxed only with that potential, which puts As–Ba1 (3.34 Å) and As–Ba2 (3.71 Å) higher, though it can misrank them."]}, "run_times": {"this_property": ["The learned potential PET-OMat, relaxations of a supercell with an antisite pair, 2 runs (98 atoms): 75 s (1 defect position) and 91 s (5 defect positions) on 16 vCPUs (AMD EPYC).", "r²SCAN relaxation in a fixed cell, 8 runs (98 atoms, 2×2×2 k-mesh): from 1.8 min (6 steps) to 7.0 min (11 steps) on 16 vCPUs, summing to 28 min.", "r²SCAN single point, 15 runs (98 atoms): from 79 s (2×2×2 k-mesh, spin-polarised) to 6.2 min (32 k-points) on 16 vCPUs, summing to 38 min.", "r²SCAN single point, 2 runs (14 atoms): 7 s (56 k-points) and 16 s (224 k-points) on 4 vCPUs (Intel Xeon).", "Together these used 18 vCPU-hours.", "Its runs, timed or not, include those on the perfect crystal."]}}